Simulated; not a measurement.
{"formula": "LaIr2Ga3", "space_group": "Cmcm", "property": "Bader charges", "method": {"name": "r²SCAN, with Bader's analysis of the density", "program": "our DFT code", "known_error": "In our tests on over 100 crystals, our DFT code's and VASP's mean charges of an element differed by 0.01 e in the median, and by about 0.3 e at most, in perchlorates, where our DFT code's match a calculation with all the electrons."}, "notes": ["Sites are numbered by element in the order of the structure's list, and are given only where an element's atoms differ by 0.05 e or more.", "A Bader charge is not an oxidation state: in a salt it's usually smaller, and in an alloy it also counts how the atoms share the space.", "Our own script averages the atoms' charges, and gives any maximum of the density on a bond between two like atoms of a non-metal or metalloid to those atoms.", "Electrons between the atoms, as in an electride, count as an atom's unless the density has a maximum there.", "The values leave out spin–orbit coupling."], "values": {"mean_charges_e": {"La": 1.53, "Ir": -1.18, "Ga": 0.27}, "charges_of_unlike_sites_e": {"Ga1": 0.38, "Ga2": 0.22}, "mean_basin_volumes_Å3": {"La": 22.1, "Ir": 21.9, "Ga": 14.6}}, "structure": {"cell": {"a": 9.779, "b": 7.917, "c": 5.666}, "sites": [["La", "4c", 0, 0.1537, 0.25], ["Ir", "8e", 0.2889, 0, 0], ["Ga", "4c", 0, 0.5473, 0.25], ["Ga", "8g", 0.177, 0.7818, 0.25]], "relaxed_in": "r²SCAN", "starting_structure": "a calculated one from the Alexandria database"}, "ground_state": {"method": "r²SCAN", "program": "our DFT code", "energy_above_hull_meV_per_atom": 30, "magnetic_order": "none"}, "run_times": {"this_property": ["Our DFT code, r²SCAN single point with Bader charges (12 atoms, 420 k-points): 13 s on 16 vCPUs (AMD EPYC)."]}}